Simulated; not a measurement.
{"formula": "C17H14O2", "space_group": "Cc", "property": "band gap", "method": {"name": "HSE06, without phonons or spin–orbit coupling, but for the values that name the coupling", "program": "dft", "known_error": ""}, "notes": ["HSE06's band edges were sought on its k-mesh, at points where the ground state's bands lie at or near their edges, and where its own levels pointed to a narrower gap. So a place that symmetry doesn't fix is usually taken from those bands, and is only rough.", "Coordinates of k are in the reciprocal axes of the conventional cell."], "values": {"band_gap_eV": 2.69, "gap_type": "direct", "valence_top_at": "near k = (1, 0.15, 0)", "conduction_bottom_at": "near k = (1, 0.15, 0)", "least_direct_gap_eV": 2.69, "band_gap_with_spin_orbit_eV": 2.69}, "structure": {"cell": {"a": 29.754, "b": 5.649, "c": 7.197, "beta": 92.69}, "sites": [["C", "4a", 0, 0.0042, 0], ["C", "4a", 0.0341, 0.1836, 0.9886], ["C", "4a", 0.0777, 0.1444, 0.0573], ["C", "4a", 0.1099, 0.3305, 0.0565], ["C", "4a", 0.157, 0.2896, 0.126], ["C", "4a", 0.1707, 0.0832, 0.2198], ["C", "4a", 0.1888, 0.4655, 0.094], ["C", "4a", 0.2154, 0.0542, 0.2812], ["C", "4a", 0.2334, 0.4351, 0.1535], ["C", "4a", 0.2468, 0.2298, 0.2476], ["C", "4a", 0.3389, 0.3109, 0.9334], ["C", "4a", 0.3447, 0.0918, 0.0195], ["C", "4a", 0.3759, 0.4537, 0.9055], ["C", "4a", 0.3877, 0.0153, 0.0749], ["C", "4a", 0.4195, 0.3806, 0.9639], ["C", "4a", 0.4248, 0.1566, 0.0467], ["C", "4a", 0.4567, 0.4577, 0.4439], ["H", "4a", 0.011, 0.1614, 0.5633], ["H", "4a", 0.0512, 0.4901, 0.928], ["H", "4a", 0.0863, 0.03, 0.6092], ["H", "4a", 0.1467, 0.055, 0.7473], ["H", "4a", 0.1779, 0.3757, 0.5206], ["H", "4a", 0.2254, 0.1053, 0.8561], ["H", "4a", 0.2577, 0.4278, 0.6258], ["H", "4a", 0.2817, 0.2068, 0.2941], ["H", "4a", 0.3054, 0.3707, 0.8893], ["H", "4a", 0.3158, -0.019, 0.0448], ["H", "4a", 0.3716, 0.3752, 0.3385], ["H", "4a", 0.3923, 0.155, 0.6421], ["H", "4a", 0.4482, 0.2869, 0.3829], ["H", "4a", 0.458, 0.0934, 0.0906], ["O", "4a", 0.0223, 0.3902, 0.9137], ["O", "4a", 0.0993, 0.4668, 0.4939]], "relaxed_in": "r²SCAN+rVV10", "starting_structure": "a measured one from the Crystallography Open Database"}, "ground_state": {"method": "r²SCAN+rVV10", "program": "dft", "energy_above_hull_meV_per_atom": 186, "band_gap_eV": 2.08, "magnetic_order": "none"}, "notes_on_the_results": {"notes": ["The valence bands are as high at a point near k = (1, 0.33, 0), to within 0.01 eV.", "The conduction bands are as low at the zone-boundary point k = (1, 0, 0), to within 0.01 eV.", "Spin–orbit coupling doesn't change the gap in r²SCAN on this structure, and so is taken not to change HSE06's.", "The remaining notes are on the crystal's structure and ground state.", "Its volume ends 6% smaller than in the measured structure from which it began. The calculation leaves out thermal and zero-point expansion."]}, "run_times": {"this_property": ["HSE06 single point with band energies (66 atoms, 25 k-points, bands at 7 k-points): 84 s on 32 vCPUs (Intel Xeon).", "r²SCAN single point, 2 runs (66 atoms): 14 s (64 k-points) and 18 s (25 k-points) on 16 vCPUs (Intel Xeon).", "r²SCAN single point with band energies, 2 runs (66 atoms, 25 k-points): 35 s (bands at 31 k-points) and 40 s (bands at 38 k-points) on 16 vCPUs (Intel Xeon).", "r²SCAN+SOC single point with band energies (66 atoms, 25 k-points, with a search for the band edges over many further k-points): 3.8 min on 16 vCPUs (Intel Xeon).", "Together these used 2.2 vCPU-hours.", "Of these, the runs added for a study of the band edges with spin–orbit coupling (methods run: r²SCAN, r²SCAN+SOC) used 90 vCPU-minutes.", "A calculation may also rest on runs that weren't added for it."]}}